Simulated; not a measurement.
{"formula": "Mg2TiPd9", "space_group": "P4/mmm", "property": "electric field gradients and quadrupole couplings", "method": {"name": "r²SCAN", "program": "our DFT code", "known_error": "In our tests on 74 crystals, 83 quadrupole couplings of various elements lay typically 10% from the measured ones, and within 25% four times in five, though small ones can be far off."}, "notes": ["The gradients are for atoms at rest. Vzz is the tensor's principal value of largest size. A coupling is the size of eQVzz/h, for the isotope's tabulated quadrupole moment Q (Stone, IAEA, INDC(NDS)-0833, 2021). A site's number counts its element's sites in the structure's order."], "caution": "Some of these results are doubtful; see the notes after them.", "structure": {"cell": {"a": 3.912, "c": 11.804}, "sites": [["Mg", "2g", 0, 0, 0.334], ["Ti", "1a", 0, 0, 0], ["Pd", "1c", 0.5, 0.5, 0], ["Pd", "2e", 0, 0.5, 0.5], ["Pd", "2h", 0.5, 0.5, 0.3294], ["Pd", "4i", 0, 0.5, 0.1607]], "relaxed_in": "r²SCAN", "starting_structure": "a calculated one from the Alexandria database"}, "values": {"sites": {"Mg": {"Vzz_1e21_V_per_m2": 0.18, "asymmetry": 0.0, "isotope": "25Mg", "quadrupole_coupling_size_MHz": 0.852, "highest_NQR_line_MHz": 0.256}, "Ti": {"Vzz_1e21_V_per_m2": -0.35, "asymmetry": 0.0, "Vzz_axis": "along c", "isotope": "49Ti", "quadrupole_coupling_size_MHz": 2.11, "highest_NQR_line_MHz": 0.452}, "Pd1": {"Vzz_1e21_V_per_m2": -7.57, "asymmetry": 0.0, "isotope": "105Pd", "quadrupole_coupling_size_MHz": 121, "highest_NQR_line_MHz": 36.2}, "Pd2": {"Vzz_1e21_V_per_m2": 3.33, "asymmetry": 0.23, "isotope": "105Pd", "quadrupole_coupling_size_MHz": 53.2, "highest_NQR_line_MHz": 15.8}, "Pd3": {"Vzz_1e21_V_per_m2": -3.36, "asymmetry": 0.0, "isotope": "105Pd", "quadrupole_coupling_size_MHz": 53.7, "highest_NQR_line_MHz": 16.1}, "Pd4": {"Vzz_1e21_V_per_m2": -5.98, "asymmetry": 0.0, "isotope": "105Pd", "quadrupole_coupling_size_MHz": 95.5, "highest_NQR_line_MHz": 28.6}}}, "ground_state": {"method": "r²SCAN", "program": "our DFT code", "energy_above_hull_meV_per_atom": 9, "magnetic_order": "none"}, "notes_on_the_results": {"notes": ["The gradient at Pd1, Pd2, Pd3 and Pd4 is what is left of large parts that cancel. In our repeats of gradients over 0.3 × 10²¹ V/m² that passed our other checks, our DFT code's and VASP's sizes differed by over a quarter at 3 of 36 sites of Pd and 12 of 55 of Pt.", "At Mg, Pd1, Pd2, Pd3 and Pd4, a coarser mesh of k-points may change the gradient by up to a quarter, or by 0.04 × 10²¹ V/m² where it is small."]}, "run_times": {"this_property": ["Our DFT code, r²SCAN single point with electric field gradients (12 atoms, 1,024 k-points): 16 s on 16 vCPUs (AMD EPYC).", "Our DFT code, r²SCAN single point with electric field gradients (12 atoms, 486 k-points): 25 s on 4 vCPUs (AMD EPYC).", "Together these used 5.9 vCPU-minutes."]}}